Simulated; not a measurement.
{"formula": "Ba2CoF6", "space_group": "I4/mmm", "property": "electronic permittivity and Born charges", "method": {"name": "HSE06 perturbation theory, with the ions held, on the structure from r²SCAN+U (U = 2.3 eV on Co), in its magnetic order and averaged over that order's domains", "program": "dft", "known_error": "In our tests of HSE06 on 15 magnetic insulators, beside four in which it gave no value or didn't finish, the electronic permittivity was typically 6% from the measured one, and no crystal's mean error was much over 10%, except in two compounds of Eu, whose values were 20 and 51% too high."}, "notes": ["The indices and the reflectance, at normal incidence, hold well below the gap and above the vibrations, and the polarisability is by Clausius and Mossotti's relation. A single permittivity is a mean over directions, and the single index and the reflectance follow from the mean electronic permittivity. The principal indices are listed lowest first, and the birefringence is their spread.", "Tensors have x along a and y in the plane of a and b, and a Born tensor is that of the atom at its site's listed position, with a row for each direction of the field. An element's sites are numbered in the structure's order.", "The structure's stability wasn't tested in HSE06.", "The remaining notes are on the crystal's structure and ground state.", "In our tests on five chlorides and bromides, the gap in r²SCAN with a U was up to 1.5 eV too narrow. We have tested no fluoride, whose gap may be several eV too narrow.", "r²SCAN+U can choose the wrong magnetic order, or give one to a crystal that really has none."], "structure": {"cell": {"a": 4.117, "c": 16.07}, "sites": [["Ba", "4e", 0, 0, 0.3491], ["Co", "2a", 0, 0, 0], ["F", "4c", 0, 0.5, 0], ["F", "4d", 0, 0.5, 0.25], ["F", "4e", 0, 0, 0.1221]], "relaxed_in": "r²SCAN+U (U = 2.3 eV on Co)", "starting_structure": "a calculated one from the Materials Project"}, "values": {"electronic_permittivity": 2.46, "refractive_index": 1.57, "principal_refractive_indices": [1.562, 1.572, 1.572], "birefringence": 0.011, "reflectance_below_the_gap": 0.049, "electronic_polarisability_Å3_per_formula_unit": 10.6, "electronic_permittivity_tensor": [[2.47, 0, 0], [0, 2.47, 0], [0, 0, 2.44]], "born_charges_e": [{"site": "Ba", "mean": 2.68, "tensor": [[2.7, 0, 0], [0, 2.7, 0], [0, 0, 2.62]]}, {"site": "Co", "mean": 2.18, "tensor": [[2.15, 0, 0], [0, 2.15, 0], [0, 0, 2.25]]}, {"site": "F1", "mean": -1.22, "tensor": [[-0.89, 0, 0], [0, -1.74, 0], [0, 0, -1.02]]}, {"site": "F2", "mean": -1.34, "tensor": [[-1.31, 0, 0], [0, -1.31, 0], [0, 0, -1.4]]}, {"site": "F3", "mean": -1.21, "tensor": [[-1.16, 0, 0], [0, -1.16, 0], [0, 0, -1.32]]}]}, "ground_state": {"method": "r²SCAN+U", "program": "dft", "energy_above_hull_meV_per_atom": 7, "magnetic_order": "antiferromagnetic"}, "notes_on_the_results": {"notes": ["The remaining notes are on the crystal's structure and ground state.", "Another structure of this formula, one built by analogy with a form of Ba₂CuF₆, in space group Cmce, lies 5 meV per atom below the crystal."]}, "run_times": {"this_property": ["HSE06 single point (18 atoms, 12 k-points, spin-polarised): 1.8 min on 16 vCPUs (AMD EPYC).", "HSE06 DFPT permittivity and Born charges with their ground state (18 atoms, 12 k-points, spin-polarised): 13 min on 16 vCPUs (AMD EPYC).", "Together these used 4.0 vCPU-hours."]}}